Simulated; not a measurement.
{"title": "Electromigration barriers: the Si vacancy on Rh2Si(100)", "crystal": {"formula": "Rh2Si", "structure": "space group Pnma", "space group": "Pnma (62)", "r²SCAN conventional cell's edges in Å, and its angles": [5.46, 3.923, 7.362, 90.0, 90.0, 90.0]}, "face": "An ideal cut, bare and relaxed, with no search for a reconstruction or segregation. It has Rh outermost. Of this plane's 6 ideal cuts it's the lowest in r²SCAN, at the exact composition. Those cuts are all between whole layers. A face with only part of its top layer wasn't among them, and can be lower.", "method": "Plane-wave PAW DFT, in a periodic slab of 126 atoms, 8.8 Å thick, with its lowest layers held, about 15 Å of vacuum and a dipole correction, at the perfect crystal's lattice at 0 K, with no spin–orbit coupling or zero-point energy. The learned potential PET-MAD proposed the starting structures, and gives none of the values. Structures and vibrations are r²SCAN's, without spin, with 0.25 eV of Gaussian smearing and k-points about 0.23 Å⁻¹ apart. Energies are single points on an interpolated mesh that is twice as fine, extrapolated from 0.15 eV of smearing to none, each with a search for lower electronic and magnetic states at 0.23 Å⁻¹. PBEsol and RPBE take those structures, scaled to their own volumes of the crystal. The smooth cutoff's middle is 450 eV in r²SCAN and 360 eV in the others. In our usual cell, of 84 sites, the defect came too near its own image, so the whole search was repeated in this wider one. The runs below include every cell's, and our tests of size began from the usual cells. The chemical potentials come from a bulk cell of 96 sites. The vibrations of the saddle of hop 5, the saddle of hop 8 and the saddle of hop 9 were run separately, in 46 minutes on an H100, and aren't among its listed runs.", "lab_check": "This method missed its lab check. The main method differed from 11 measured barriers of a metal's own adatom, on faces of Al, Cu, Ir, Rh and W, by 22% on average (9 too high), and gave no value for 1 more. Our limit for passing is 20%. Vacancies, formation energies and compounds' faces are unchecked.", "our_tests": "In r²SCAN, on pure metals, larger slabs moved 47 defects' easiest barriers on average by 5% of their mean size (0.29 eV at most, and 8 by over 10%), their formation energies by 10% (0.22 eV, and 22), and 39 activation energies by 4% (0.28 eV, and 7). Denser k-points moved barriers and activation energies by under 1% on average, and δD's prefactor by up to twofold. Compounds' faces weren't tested so. A search can miss a lower form or route. ", "about": "As this defect travels it carries 1 Si atom the other way. A migration barrier is the highest saddle of the lowest route found on which the defect advances without end, over the lowest form that has the same atoms, which needn't lie on that route. How much it carries depends on its number too, so the activation energy adds its formation energy, with atoms taken from or given to the bulk. That is an effective energy at 300 °C, with the chemical potentials that the bulk's single defects set at the exact composition. δD is its number per area in equilibrium, with its vibrations' entropy, times its diffusion coefficient and an atom's volume, on a terrace with no steps or thermal expansion. Neither δD nor the activation energy is given where it forms for under 0.15 eV in this slab, since a face with so cheap a defect wouldn't stay as it was cut. Rates are from classical harmonic transition-state theory, with the forms in equilibrium with each other, and are poor for barriers under about 0.15 eV. All methods use r²SCAN's vibrations of all the free atoms, in which any mode under 0.7 THz counts as that, but for a saddle's unstable one. Diffusion is that of a walk on the listed hops. A hop with no prefactor of its own takes that of r²SCAN's limiting one, and a form with no vibrations of its own takes the entropy of r²SCAN's lowest. The walk's count of parallel paths can be threefold off. The temperatures stand for a working chip, an accelerated test and the hottest step in making its wiring, at zero pressure. The current's force isn't calculated here. Lengths are in Å, volumes in Å³, charges in e and moments in μB. Bader charges are rough, and are left out where the program found their basins unstable.", "search": {"about": "The potential tried hops of near atoms of either element into an empty site, and of two in a chain where one alone fell back. The defect had to stay within about 5 Å across, with at most three further misplaced atoms or empty sites, and no deeper than 1.6 Å. That width left out its displaced neighbours. A second search, from another seed, went on from the first. It sought no saddle over 7 eV. r²SCAN screened the likely hops by single points, and refined the lowest routes by climbing-image elastic bands.", "on the potential": {"forms": 39, "elastic bands": 192}, "in r²SCAN": {"single points": 42, "relaxations": 8, "elastic bands": 10}}, "supercell": [[11.768, -7.3621, 0.0], [11.768, 7.3621, 0.0], [0.0, 0.0, 24.0]], "top layers of the clean face, in r²SCAN": {"Si": {"mean Bader charge": 0.88}, "Rh": {"mean Bader charge": -0.58}}, "forms, with energies over each method's lowest": [{"form": 1, "energy, eV": {"r²SCAN": 0.0, "PBEsol": 0.0, "RPBE": 0.0}, "in r²SCAN": {"parts": [{"part": "Si vacancy", "site's depth under the top": 0.5, "neighbours": {"Rh": "1 at 1.93, 1 at 1.98, 2 at 2.60, 2 at 2.75"}, "neighbours in the perfect cell": {"Rh": "2 at 2.32, 2 at 2.48, 2 at 2.57"}, "neighbours' mean Bader charges": {"Rh": -0.5}}], "other atoms far off any site, with that distance": [["Rh"]], "structure": {"elements, in order": "Si24Rh30Si23Rh48", "positions": [[14.71, -0.783, 6.5], [12.7487, -4.464, 6.7887], [14.71, -2.8981, 9.23], [12.7487, -6.5791, 9.5187], [18.6327, -0.783, 6.5], [4.9033, 2.8981, 6.7887], [18.6327, -2.8981, 9.23], [4.9033, 0.783, 9.5187], [10.7873, 6.5791, 6.5], [8.826, 2.8981, 6.7887], [10.7873, 4.464, 9.23], [8.826, 0.783, 9.5187], [2.942, -0.783, 6.5], [12.7487, 2.8981, 6.7887], [14.71, 4.464, 9.23], [12.7487, 0.783, 9.5187], [6.8647, -0.783, 6.5], [16.6713, 2.8981, 6.7887], [6.8647, -2.8981, 9.23], [16.6713, 0.783, 9.5187], [10.7873, -0.783, 6.5], [8.826, -4.464, 6.7887], [10.7873, -2.8981, 9.23], [20.594, 0.783, 9.5187], [0.9807, 0.5151, 7.1433], [12.7487, -2.2387, 7.8649], [14.71, -5.1234, 8.1539], [14.71, -0.5151, 8.8754], [12.7487, -4.1961, 9.8734], [4.9033, 0.5151, 7.1433], [16.6713, -2.2387, 7.8649], [6.8647, 2.2387, 8.1539], [18.6327, -0.5151, 8.8754], [16.6713, -4.1961, 9.8734], [8.826, 0.5151, 7.1433], [8.826, 5.1234, 7.8649], [10.7873, 2.2387, 8.1539], [22.5553, -0.5151, 8.8754], [8.826, 3.166, 9.8734], [12.7487, 0.5151, 7.1433], [12.7487, 5.1234, 7.8649], [14.71, 2.2387, 8.1539], [2.942, -0.5151, 8.8754], [12.7487, 3.166, 9.8734], [16.6713, 0.5151, 7.1433], [4.9033, -2.2387, 7.8649], [18.6327, 2.2387, 8.1539], [6.8647, -0.5151, 8.8754], [16.6713, 3.166, 9.8734], [20.594, 0.5151, 7.1433], [8.826, -2.2387, 7.8649], [10.7873, -5.1234, 8.1539], [10.7873, -0.5151, 8.8754], [8.826, -4.1961, 9.8734], [14.7153, -0.7909, 11.9774], [12.7487, -4.4759, 12.3088], [14.7149, -2.9706, 14.487], [18.6107, -0.8231, 12.0016], [4.944, 2.9034, 12.1998], [18.6332, -2.9369, 14.5579], [4.946, 1.0034, 14.7991], [10.832, 6.6032, 12.0266], [8.8375, 2.9149, 12.235], [10.7858, 4.4262, 14.5683], [8.8269, 0.9958, 14.7863], [2.8974, -0.7592, 12.0269], [12.7486, 2.9461, 12.2507], [14.7116, 4.4261, 14.5682], [12.7488, 0.9692, 14.783], [6.8867, -0.823, 12.0014], [16.66, 2.9148, 12.235], [6.8643, -2.9368, 14.5577], [16.6706, 0.9959, 14.7864], [10.7822, -0.7909, 11.9772], [8.7855, -4.4586, 12.1998], [10.7828, -2.9706, 14.4868], [20.5514, 1.0034, 14.7991], [12.7487, -1.4585, 10.5628], [2.9025, 1.415, 10.9079], [14.6851, -3.1743, 11.639], [0.9808, 0.6029, 12.8993], [12.7488, -2.1236, 13.3144], [14.9305, -5.2028, 13.5762], [14.7197, -0.4533, 14.3491], [12.7488, -4.3853, 14.7497], [16.663, -1.4536, 10.5648], [6.8663, 1.4401, 10.8669], [6.8716, 4.1895, 11.6162], [4.9363, 0.4613, 12.4939], [16.6739, -2.2096, 13.3165], [6.8674, 2.1931, 13.6382], [18.6172, -0.4649, 14.3811], [16.7001, -4.076, 15.3307], [20.5946, -1.4579, 10.5525], [10.7821, 1.4535, 10.8668], [10.7955, 4.2314, 11.6369], [8.8238, 0.5134, 12.5139], [8.7965, 5.1475, 13.3199], [10.7858, 2.2016, 13.6157], [22.4478, -0.5099, 14.3399], [8.8326, 3.2575, 15.3028], [12.7488, 6.0125, 10.6453], [14.7153, 1.4534, 10.8668], [14.7018, 4.231, 11.6369], [12.7487, 0.5237, 12.5046], [12.7488, 5.1984, 13.3726], [14.7117, 2.2016, 13.6159], [3.0499, -0.5096, 14.3403], [12.7486, 3.2385, 15.2816], [4.9027, -1.458, 10.5525], [18.631, 1.44, 10.867], [6.8579, -3.1725, 11.6162], [16.6736, 0.5133, 12.514], [4.9327, -2.2146, 13.3197], [18.6302, 2.1931, 13.6381], [6.8802, -0.465, 14.3809], [16.6651, 3.2576, 15.3027], [8.8344, -1.4536, 10.5647], [10.8267, -5.947, 10.9076], [10.8124, -3.1742, 11.639], [20.5611, 0.4612, 12.494], [8.8237, -2.2094, 13.3164], [10.5671, -5.2028, 13.5761], [10.778, -0.4533, 14.3488], [8.7974, -4.0759, 15.3304]]}}}, {"form": 2, "energy, eV": {"PBEsol": 0.82, "RPBE": 0.74}, "in r²SCAN": {"parts": [{"part": "Si vacancy", "site's depth under the top": 0.8}]}}, {"form": 3, "energy, eV": {"r²SCAN": 0.88, "PBEsol": 0.99, "RPBE": 0.74}, "in r²SCAN": {"parts": [{"part": "Si vacancy", "site's depth under the top": 0.5}, {"part": "Rh vacancy", "site's depth under the top": 0.0}, {"part": "Rh adatom", "height over the top": 0.72, "straight beneath": "Rh, 5.1 down", "neighbours": {"Si": "1 at 2.20", "Rh": "1 at 2.56, 1 at 2.62, 1 at 2.69"}}], "the parts' distances from each other": [2.32, 2.6, 3.06]}}, {"form": 4, "energy, eV": {"r²SCAN": 1.26, "PBEsol": 1.44, "RPBE": 1.14}, "in r²SCAN": {"parts": [{"part": "Si vacancy", "site's depth under the top": 0.8}, {"part": "Rh vacancy", "site's depth under the top": 0.0}, {"part": "Rh adatom", "height over the top": 0.68, "straight beneath": "Rh, 5.1 down", "neighbours": {"Si": "1 at 2.33, 1 at 2.38", "Rh": "1 at 2.55, 1 at 2.70, 1 at 2.76"}}], "the parts' distances from each other": [2.4, 3.16, 2.62]}}, {"form": 5, "energy, eV": {"r²SCAN": 1.49, "PBEsol": 1.53, "RPBE": 1.37}, "in r²SCAN": {"parts": [{"part": "Si vacancy", "site's depth under the top": 0.5}, {"part": "Si vacancy", "site's depth under the top": 0.5}, {"part": "Si adatom", "height over the top": 0.28, "straight beneath": "Rh, 4.8 down", "neighbours": {"Rh": "1 at 2.30, 2 at 2.36, 1 at 2.38"}}], "the parts' distances from each other": [3.92, 2.18, 2.18]}}, {"form": 6, "energy, eV": {"r²SCAN": 1.86, "PBEsol": 1.96, "RPBE": 1.8}, "in r²SCAN": {"parts": [{"part": "Si vacancy", "site's depth under the top": 0.5}, {"part": "Si vacancy", "site's depth under the top": 0.8}, {"part": "Si adatom", "height over the top": 0.01, "straight beneath": "Rh, 4.7 down", "neighbours": {"Rh": "1 at 2.29, 1 at 2.35, 1 at 2.39, 1 at 2.46", "Si": "1 at 2.73"}}], "the parts' distances from each other": [4.4, 2.44, 2.55], "other atoms far off any site, with that distance": [["Rh"]]}}, {"form": 7, "energy, eV": {"r²SCAN": 2.08, "PBEsol": 2.22, "RPBE": 1.94}, "in r²SCAN": {"parts": [{"part": "Si vacancy", "site's depth under the top": 0.8}, {"part": "Si vacancy", "site's depth under the top": 0.5}, {"part": "Si adatom", "height over the top": 0.33, "straight beneath": "Rh, 2.3 down", "neighbours": {"Rh": "1 at 2.30, 1 at 2.36, 1 at 2.39, 1 at 2.50", "Si": "1 at 2.58"}}], "the parts' distances from each other": [3.96, 2.86, 2.17], "other atoms far off any site, with that distance": [["Rh", 0.61]]}}], "hops, with energies likewise": [{"hop": 1, "from form": 1, "to form": 3, "moves": ["Rh goes 3.07 Å, from Rh's site to off the sites"], "saddle, eV": {"r²SCAN": 1.31, "PBEsol": 1.41, "RPBE": 1.14}}, {"hop": 2, "from form": 1, "to form": 5, "moves": ["Si goes 2.21 Å, from Si's site to off the sites"], "saddle, eV": {"r²SCAN": 1.61, "PBEsol": 1.66, "RPBE": 1.49}, "r²SCAN Vineyard prefactor from form 1, THz": 25.0}, {"hop": 3, "from form": 4, "to form": 2, "moves": ["Rh goes 2.66 Å, from off the sites to Rh's site"], "saddle, eV": {"r²SCAN": 1.82, "PBEsol": 2.0, "RPBE": 1.67}}, {"hop": 4, "from form": 2, "to form": 6, "moves": ["Si goes 2.43 Å, from Si's site to off the sites"], "saddle, eV": {"r²SCAN": 1.92, "PBEsol": 2.02, "RPBE": 1.86}}, {"hop": 5, "from form": 1, "to form": 6, "moves": ["Si goes 2.55 Å, from Si's site to off the sites"], "saddle, eV": {"r²SCAN": 2.13, "PBEsol": 2.24, "RPBE": 2.04}, "r²SCAN Vineyard prefactor from form 1, THz": 32.0}, {"hop": 6, "from form": 7, "to form": 1, "moves": ["Si goes 2.84 Å, from off the sites to Si's site"], "saddle, eV": {"r²SCAN": 2.14, "PBEsol": 2.3, "RPBE": 2.0}}, {"hop": 7, "from form": 2, "to form": 1, "moves": ["Si goes 4.01 Å, from Si's site to Si's site", "Rh swings aside and back", "Rh swings aside and back"], "saddle, eV": {"r²SCAN": 2.22, "PBEsol": 2.54, "RPBE": 1.99}, "r²SCAN Vineyard prefactor from form 1, THz": 140.0}, {"hop": 8, "from form": 3, "to form": 4, "moves": ["Si goes 4.16 Å, from Si's site to Si's site", "Rh swings aside and back"], "saddle, eV": {"r²SCAN": 2.28, "PBEsol": 2.39, "RPBE": 2.1}, "r²SCAN Vineyard prefactor from form 1, THz": 28.0}, {"hop": 9, "from form": 2, "to form": 7, "moves": ["Si goes 2.23 Å, from Si's site to off the sites"], "saddle, eV": {"r²SCAN": 2.35, "PBEsol": 2.52, "RPBE": 2.18}, "r²SCAN Vineyard prefactor from form 1, THz": 83.0}], "directions": {"along [010]": {"the hops in one period of r²SCAN's route, each in some orientation and sense": [2, 2], "limiting hop": {"r²SCAN": 2, "PBEsol": 2, "RPBE": 2}, "migration barrier, eV": {"r²SCAN": 1.61, "PBEsol": 1.66, "RPBE": 1.49, "spread": "0.18 eV, or 11% of their mean size"}, "activation energy, with its formation, eV": {"r²SCAN": 2.23, "PBEsol": 2.43, "RPBE": 2.01, "spread": "0.42 eV, or 19% of their mean size"}, "rates": {"r²SCAN unstable mode, i THz": 3.6, "r²SCAN Vineyard prefactor from form 1, in the fixed cell, THz": 25.0, "log10 of the passages over one such saddle each way, per second, over the number of defects in the lowest form": {"100 °C": {"r²SCAN": -8.3, "PBEsol": -9.0, "RPBE": -6.7, "spread": 2.3}, "300 °C": {"r²SCAN": -0.7, "PBEsol": -1.2, "RPBE": 0.3, "spread": 1.5}, "400 °C": {"r²SCAN": 1.4, "PBEsol": 1.0, "RPBE": 2.3, "spread": 1.3}}}, "log10 of the defect's own diffusion coefficient at 300 °C, in cm²/s": {"r²SCAN": -15.9, "PBEsol": -16.3, "RPBE": -14.8}, "log10 of δD, in cm³/s": {"100 °C": {"r²SCAN": -40.4, "PBEsol": -43.1, "RPBE": -37.5, "spread": 5.6}, "300 °C": {"r²SCAN": -29.9, "PBEsol": -31.7, "RPBE": -28.0, "spread": 3.7}, "400 °C": {"r²SCAN": -27.0, "PBEsol": -28.5, "RPBE": -25.4, "spread": 3.1}}, "limiting saddle, in r²SCAN": {"moving atoms": [{"element": "Si", "off the straight line": 0.13, "neighbours": {"Rh": "1 at 2.28, 1 at 2.30, 1 at 2.31, 1 at 2.84"}, "Bader charge": 0.82}], "structure": {"elements, in order": "Si24Rh30Si23Rh48", "positions": [[14.71, -0.783, 6.5], [12.7487, -4.464, 6.7887], [14.71, -2.8981, 9.23], [12.7487, -6.5791, 9.5187], [18.6327, -0.783, 6.5], [4.9033, 2.8981, 6.7887], [18.6327, -2.8981, 9.23], [4.9033, 0.783, 9.5187], [10.7873, 6.5791, 6.5], [8.826, 2.8981, 6.7887], [10.7873, 4.464, 9.23], [8.826, 0.783, 9.5187], [2.942, -0.783, 6.5], [12.7487, 2.8981, 6.7887], [14.71, 4.464, 9.23], [12.7487, 0.783, 9.5187], [6.8647, -0.783, 6.5], [16.6713, 2.8981, 6.7887], [6.8647, -2.8981, 9.23], [16.6713, 0.783, 9.5187], [10.7873, -0.783, 6.5], [8.826, -4.464, 6.7887], [10.7873, -2.8981, 9.23], [20.594, 0.783, 9.5187], [0.9807, 0.5151, 7.1433], [12.7487, -2.2387, 7.8649], [14.71, -5.1234, 8.1539], [14.71, -0.5151, 8.8754], [12.7487, -4.1961, 9.8734], [4.9033, 0.5151, 7.1433], [16.6713, -2.2387, 7.8649], [6.8647, 2.2387, 8.1539], [18.6327, -0.5151, 8.8754], [16.6713, -4.1961, 9.8734], [8.826, 0.5151, 7.1433], [8.826, 5.1234, 7.8649], [10.7873, 2.2387, 8.1539], [22.5553, -0.5151, 8.8754], [8.826, 3.166, 9.8734], [12.7487, 0.5151, 7.1433], [12.7487, 5.1234, 7.8649], [14.71, 2.2387, 8.1539], [2.942, -0.5151, 8.8754], [12.7487, 3.166, 9.8734], [16.6713, 0.5151, 7.1433], [4.9033, -2.2387, 7.8649], [18.6327, 2.2387, 8.1539], [6.8647, -0.5151, 8.8754], [16.6713, 3.166, 9.8734], [20.594, 0.5151, 7.1433], [8.826, -2.2387, 7.8649], [10.7873, -5.1234, 8.1539], [10.7873, -0.5151, 8.8754], [8.826, -4.1961, 9.8734], [14.7116, -0.7693, 11.9682], [12.7498, -4.4698, 12.3362], [14.669, -2.8659, 14.4704], [18.6256, -0.8045, 11.9998], [4.9548, 2.8713, 12.2201], [18.6206, -2.9716, 14.5028], [3.4236, 1.4004, 15.5247], [10.7972, 6.5767, 11.9671], [8.7987, 2.9128, 12.2623], [10.7764, 4.4163, 14.567], [8.7975, 0.9876, 14.7881], [2.9346, -0.746, 11.9779], [12.7466, 2.9378, 12.2464], [14.7063, 4.405, 14.6157], [12.7332, 0.9746, 14.7784], [6.8818, -0.8069, 11.9705], [16.6673, 2.9181, 12.2388], [6.8774, -2.9484, 14.5657], [16.6838, 0.9919, 14.7819], [10.7807, -0.7962, 11.9873], [8.827, -4.4453, 12.2373], [10.8183, -2.9964, 14.4904], [20.5961, 0.9865, 14.7886], [12.7443, -1.4486, 10.5612], [2.9446, 1.3997, 10.8474], [14.6987, -3.1354, 11.6165], [0.9582, 0.4834, 12.678], [12.725, -2.1453, 13.3164], [14.8179, -5.2125, 13.3865], [14.7138, -0.43, 14.3416], [12.9231, -4.3413, 14.9802], [16.6729, -1.4445, 10.5636], [6.843, 1.4251, 10.8847], [6.8628, 4.2008, 11.6164], [4.9412, 0.4177, 12.6486], [16.679, -2.2059, 13.3094], [6.844, 2.1809, 13.6138], [18.6281, -0.4686, 14.3729], [16.4502, -4.0718, 15.2966], [20.5923, -1.4538, 10.5553], [10.7798, 1.4504, 10.863], [10.7808, 4.2044, 11.6291], [8.8337, 0.5107, 12.5081], [8.8049, 5.1646, 13.3077], [10.7754, 2.1985, 13.6209], [22.4838, -0.5171, 14.2968], [8.8043, 3.256, 15.2812], [12.7485, 5.9504, 10.5954], [14.7124, 1.4624, 10.8673], [14.7092, 4.235, 11.6412], [12.7414, 0.5274, 12.5013], [12.7391, 5.1632, 13.3669], [14.7094, 2.2136, 13.6211], [2.9448, -0.5414, 14.36], [12.7344, 3.2334, 15.3033], [4.9034, -1.4281, 10.5792], [18.6349, 1.445, 10.8667], [6.8613, -3.1655, 11.6298], [16.6761, 0.5203, 12.5104], [4.9108, -2.2138, 13.3645], [18.6431, 2.1935, 13.635], [6.9241, -0.5215, 14.3091], [16.6787, 3.2443, 15.3143], [8.8332, -1.4592, 10.5595], [10.8055, -5.9302, 10.8719], [10.8088, -3.174, 11.6285], [20.5795, 0.4986, 12.5001], [8.8499, -2.2029, 13.3069], [10.7222, -5.2085, 13.571], [10.77, -0.4548, 14.3625], [8.8505, -4.1004, 15.2906]]}}}, "across [010]": {"the hops in one period of r²SCAN's route, each in some orientation and sense": [7, 5, 4], "limiting hop": {"r²SCAN": 7, "PBEsol": 8, "RPBE": 5}, "migration barrier, eV": {"r²SCAN": 2.22, "PBEsol": 2.39, "RPBE": 2.04, "spread": "0.34 eV, or 16% of their mean size"}, "activation energy, with its formation, eV": {"r²SCAN": 2.84, "PBEsol": 3.16, "RPBE": 2.57, "spread": "0.59 eV, or 21% of their mean size"}, "rates": {"r²SCAN unstable mode, i THz": 1.7, "r²SCAN Vineyard prefactor from form 1, in the fixed cell, THz": 140.0, "prefactor in a method with another limiting hop or lowest form, from r²SCAN's vibrations of those, as used, THz": {"PBEsol": 28.0, "RPBE": 32.0}, "log10 of the passages over one such saddle each way, per second, over the number of defects in the lowest form": {"100 °C": {"r²SCAN": -15.9, "PBEsol": -18.8, "RPBE": -14.1, "spread": 4.7}, "300 °C": {"r²SCAN": -5.4, "PBEsol": -7.5, "RPBE": -4.4, "spread": 3.1}, "400 °C": {"r²SCAN": -2.5, "PBEsol": -4.4, "RPBE": -1.8, "spread": 2.6}}}, "log10 of the defect's own diffusion coefficient at 300 °C, in cm²/s": {"r²SCAN": -19.6, "PBEsol": -21.4, "RPBE": -18.4}, "log10 of δD, in cm³/s": {"100 °C": {"r²SCAN": -46.9, "PBEsol": -51.7, "RPBE": -43.8, "spread": 7.9}, "300 °C": {"r²SCAN": -33.6, "PBEsol": -36.7, "RPBE": -31.7, "spread": 5.0}, "400 °C": {"r²SCAN": -29.9, "PBEsol": -32.5, "RPBE": -28.3, "spread": 4.2}}, "limiting saddle, in r²SCAN": {"moving atoms": [{"element": "Si", "off the straight line": 0.65, "neighbours": {"Rh": "1 at 2.21, 1 at 2.26, 1 at 2.44, 1 at 2.50, 1 at 2.59", "Si": "1 at 2.58"}, "Bader charge": 1.15}, {"element": "Rh", "off the straight line": 1.72, "neighbours": {"Si": "1 at 2.21, 1 at 2.27", "Rh": "1 at 2.69, 1 at 2.75"}, "Bader charge": -0.8}, {"element": "Rh", "off the straight line": 0.31, "neighbours": {"Si": "1 at 2.37, 1 at 2.38, 1 at 2.50", "Rh": "1 at 2.85, 1 at 2.87, 1 at 3.01"}, "Bader charge": -0.54}], "structure": {"elements, in order": "Si24Rh30Si23Rh48", "positions": [[14.71, -0.783, 6.5], [12.7487, -4.464, 6.7887], [14.71, -2.8981, 9.23], [12.7487, -6.5791, 9.5187], [18.6327, -0.783, 6.5], [4.9033, 2.8981, 6.7887], [18.6327, -2.8981, 9.23], [4.9033, 0.783, 9.5187], [10.7873, 6.5791, 6.5], [8.826, 2.8981, 6.7887], [10.7873, 4.464, 9.23], [8.826, 0.783, 9.5187], [2.942, -0.783, 6.5], [12.7487, 2.8981, 6.7887], [14.71, 4.464, 9.23], [12.7487, 0.783, 9.5187], [6.8647, -0.783, 6.5], [16.6713, 2.8981, 6.7887], [6.8647, -2.8981, 9.23], [16.6713, 0.783, 9.5187], [10.7873, -0.783, 6.5], [8.826, -4.464, 6.7887], [10.7873, -2.8981, 9.23], [20.594, 0.783, 9.5187], [0.9807, 0.5151, 7.1433], [12.7487, -2.2387, 7.8649], [14.71, -5.1234, 8.1539], [14.71, -0.5151, 8.8754], [12.7487, -4.1961, 9.8734], [4.9033, 0.5151, 7.1433], [16.6713, -2.2387, 7.8649], [6.8647, 2.2387, 8.1539], [18.6327, -0.5151, 8.8754], [16.6713, -4.1961, 9.8734], [8.826, 0.5151, 7.1433], [8.826, 5.1234, 7.8649], [10.7873, 2.2387, 8.1539], [22.5553, -0.5151, 8.8754], [8.826, 3.166, 9.8734], [12.7487, 0.5151, 7.1433], [12.7487, 5.1234, 7.8649], [14.71, 2.2387, 8.1539], [2.942, -0.5151, 8.8754], [12.7487, 3.166, 9.8734], [16.6713, 0.5151, 7.1433], [4.9033, -2.2387, 7.8649], [18.6327, 2.2387, 8.1539], [6.8647, -0.5151, 8.8754], [16.6713, 3.166, 9.8734], [20.594, 0.5151, 7.1433], [8.826, -2.2387, 7.8649], [10.7873, -5.1234, 8.1539], [10.7873, -0.5151, 8.8754], [8.826, -4.1961, 9.8734], [14.6892, -0.8828, 12.0717], [12.7675, -4.529, 12.1692], [12.8483, -4.9199, 14.721], [18.6009, -0.826, 12.0352], [4.9323, 2.9774, 12.277], [18.649, -2.9308, 14.505], [4.9634, 0.928, 14.7929], [10.8155, 6.5992, 12.0368], [8.8556, 2.9172, 12.2412], [10.7925, 4.4258, 14.5562], [8.8743, 0.9667, 14.7721], [2.9037, -0.7527, 12.0119], [12.7462, 2.8883, 12.2269], [14.7064, 4.4248, 14.5345], [12.756, 0.9647, 14.7836], [6.8702, -0.8011, 11.9824], [16.6491, 2.9334, 12.2431], [6.8182, -2.9512, 14.4858], [16.6268, 0.95, 14.7865], [10.8004, -0.8205, 11.9893], [8.8032, -4.4513, 12.2209], [10.6885, -2.8641, 14.73], [20.5625, 0.9336, 14.8274], [12.7553, -1.4621, 10.5541], [2.8922, 1.4238, 10.9105], [14.702, -3.1885, 11.6122], [0.9747, 0.6015, 12.9045], [12.7913, -2.6636, 13.6547], [14.8458, -5.1412, 13.6816], [14.6907, -0.4221, 14.3822], [11.2674, -4.4903, 16.2083], [16.6663, -1.4586, 10.5475], [6.8688, 1.4454, 10.8588], [6.8825, 4.1948, 11.6146], [4.9209, 0.5304, 12.493], [16.6751, -2.1803, 13.2961], [6.9209, 2.1688, 13.5905], [18.6048, -0.4524, 14.3951], [16.7943, -4.171, 15.2053], [20.6043, -1.4436, 10.562], [10.7992, 1.4427, 10.8737], [10.8005, 4.2238, 11.6386], [8.8354, 0.4985, 12.4968], [8.8127, 5.1758, 13.3174], [10.8116, 2.1826, 13.6151], [22.467, -0.4967, 14.3627], [8.8417, 3.2442, 15.2702], [12.7443, 6.0042, 10.6385], [14.6986, 1.4274, 10.8654], [14.6926, 4.2324, 11.6345], [12.7535, 0.4571, 12.5074], [12.7457, 5.1973, 13.3578], [14.6903, 2.1964, 13.5735], [3.0235, -0.4888, 14.3284], [12.7575, 3.2406, 15.2767], [4.8925, -1.4477, 10.5608], [18.6234, 1.4308, 10.8671], [6.8603, -3.1607, 11.6298], [16.6364, 0.4901, 12.4989], [4.9102, -2.1665, 13.3062], [18.5719, 2.1668, 13.5824], [6.8981, -0.4711, 14.3557], [16.6424, 3.2345, 15.2595], [8.8331, -1.4569, 10.561], [10.8201, -5.9444, 10.9306], [10.818, -3.1619, 11.6318], [20.5578, 0.4979, 12.5225], [8.8416, -2.2268, 13.3404], [10.6562, -5.1276, 13.6633], [10.8217, -0.4969, 14.3512], [8.6954, -4.1703, 15.2911]]}}}}, "in a cell of 84 sites, which isn't used": {"effective formation energy, eV": {"r²SCAN": 0.61, "PBEsol": 0.76, "RPBE": 0.52}, "migration barrier, eV": {"along [010]": {"r²SCAN": 1.63, "PBEsol": 1.68, "RPBE": 1.51}, "across [010]": {"r²SCAN": 2.24, "PBEsol": 2.4, "RPBE": 2.09}}}, "for reference, copper's vacancy on (111), calculated alike": {"migration barrier, eV": {"r²SCAN": 0.74, "PBEsol": 0.75, "RPBE": 0.63}, "activation energy, with its formation, eV": {"r²SCAN": 1.61, "PBEsol": 1.68, "RPBE": 1.35}}, "run_times": ["r²SCAN relaxation of the crystal, and its stresses in each functional, in the DFT code (12 atoms): 176 s on 16 vCPUs (AMD EPYC).", "r²SCAN relaxation of the clean face in the DFT code (21 atoms): 52 s on 16 vCPUs (Intel Xeon).", "r²SCAN relaxation, 17 runs (83 to 126 atoms): 11 to 19 s each on one H100.", "r²SCAN single point, with a search for lower electronic states, in the DFT code, 34 runs (83 to 126 atoms): 23 to 67 s each on one H100.", "PBEsol single point, with a search for lower electronic states, in the DFT code, 34 runs (83 to 126 atoms): 13 to 33 s each on one H100.", "RPBE single point, with a search for lower electronic states, in the DFT code, 34 runs (83 to 126 atoms): 14 to 39 s each on one H100.", "r²SCAN vibrations in the DFT code, 2 runs (84 to 126 atoms): 76 to 112 s each on one H100.", "search for forms and paths on a learned potential, 2 runs (83 to 125 atoms): 937 to 2,207 s each on 16 vCPUs (AMD EPYC, Intel Xeon).", "r²SCAN single points on proposed structures in the DFT code, 13 runs (83 to 125 atoms): 10 to 29 s each on one H100.", "r²SCAN climbing-image elastic band in the DFT code, 20 runs (83 to 125 atoms): 27 to 94 s each on one H100.", "r²SCAN vibrations, for some of the atoms, in the DFT code, 24 runs (83 to 125 atoms): 128 to 204 s each on one H100.", "search for forms and paths on a learned potential (125 atoms): 1,484 s on 32 vCPUs (AMD EPYC)."]}